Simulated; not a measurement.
{"formula": "CsIn2Br3", "space_group": "Pmc2_1", "property": "effective masses", "method": {"name": "r²SCAN+rVV10 without spin–orbit coupling or phonons, as the bare bands' conductivity masses, averaged over each edge's carriers at 300 K", "program": "The DFT code and BoltzTraP2 26.3.1", "known_error": "In our tests against HSE06 with spin–orbit coupling, r²SCAN's mean masses were 8% off for the electrons of 12 semiconductors and 13% off for the holes of nine, which were mostly too light."}, "notes": ["A carrier's mass is the harmonic mean over directions.", "The distance to the next band is the least at one k-point, among the states within 0.1 eV of the edge.", "Spin–orbit coupling on its heavy atoms can change the masses markedly.", "Coordinates of k are in the reciprocal axes of the conventional cell.", "The remaining notes are on the crystal's structure and ground state.", "The gap of a halide in r²SCAN+rVV10 is typically 25 to 35% too narrow, by our tests."], "values": {"electron_mass_mₑ": 0.53, "electron_masses_by_direction_mₑ": {"along c": 0.36, "along a": 0.43, "along b": 1.7}, "electron_density_of_states_mass_mₑ": 0.59, "effective_density_of_conduction_states_at_300_K_per_cm3": 1.1e+19, "conduction_bottom_at": "zone-boundary point k = (0.5, 0.5, 0)", "distance_to_the_next_conduction_band_eV": 0.7, "hole_mass_mₑ": 0.68, "hole_masses_by_direction_mₑ": {"along a": 0.39, "along c": 0.75, "along b": 1.9}, "hole_density_of_states_mass_mₑ": 0.74, "effective_density_of_valence_states_at_300_K_per_cm3": 1.6e+19, "valence_top_at": "Γ", "distance_to_the_next_valence_band_eV": 0.13}, "structure": {"cell": {"a": 4.408, "b": 11.27, "c": 8.726}, "sites": [["Cs", "2a", 0, 0.1142, 0], ["In", "2a", 0, 0.2809, 0.4684], ["In", "2b", 0.5, 0.4888, 0.3757], ["Br", "2a", 0, 0.4205, 0.1075], ["Br", "2b", 0.5, 0.1041, 0.3298], ["Br", "2b", 0.5, 0.2785, 0.7478]], "relaxed_in": "r²SCAN+rVV10", "starting_structure": "a calculated one from the Alexandria database"}, "ground_state": {"method": "r²SCAN+rVV10", "program": "dft", "energy_above_hull_meV_per_atom": 46, "magnetic_order": "none"}, "run_times": {"this_property": ["r²SCAN+rVV10 single point with band energies, 6 runs (12 atoms, 30 k-points): from 10 s (bands at 30 k-points) to 79 s (bands at 320 k-points) on 16 vCPUs (Intel Xeon), summing to 3.3 min.", "BoltzTraP2, band interpolation and Boltzmann transport (12 atoms, 3 bands, 497 irreducible k-points): 11 s on 4 vCPUs (AMD EPYC).", "Together these used 54 vCPU-minutes."]}}